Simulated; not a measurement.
{"fragment": "CCHCHCHC", "formula": "C5H3", "face": "NiAl(110)", "about": "Part of a network of reactions for the thermal atomic layer deposition of NiAl on itself. The slab was cut from the crystal at rev-vdW-DF2's lattice (a = 2.881 Å), and is 6.2 Å thick, with its lowest 50% of atoms held and Al and Ni outermost. In rev-vdW-DF2 it had the lowest surface energy of 8 endings of 5 low-index faces that aren't polar, each in its smallest cell, at chemical potentials midway between those of the film's equilibria with its two neighbouring solids. In rev-vdW-DF2's tests of this slab with Cl, CO and an adatom, a finer k-mesh than the energies' moved an energy of adsorption by up to 0.02 eV (1.2%), a wider cell (where the site was the same) by 0.01 eV (1.1%), and more held layers by 0.04 eV (2.9%), where the percentages are of those energies' mean size.", "method": "Plane-wave PAW DFT. rev-vdW-DF2 made the structures and vibrations, from starts that learned potentials proposed, and r²SCAN+rVV10, optB88-vdW and RPBE are single points on those structures. optB88-vdW is close kin to rev-vdW-DF2, so their agreement shows little, and RPBE has no dispersion, so it binds large fragments too weakly. A star marks what is adsorbed. Each fragment is alone in its cell on a clean face, where a film that grows is crowded and rough. Energies are electronic, with no zero-point energy unless they say so. The slab is Al32Ni32, with its lowest 32 atoms held, in a cell of 0.94 nm² by 22.5 Å, with a dipole correction. Its k-mesh is 2×2 shifted for structures and 3×3 for energies, which are extrapolated from a Gaussian smearing of 0.2 eV. Each energy had a search for lower electronic states. rev-vdW-DF2's also tested for a magnet, and the other methods have spin only where it found one. Free molecules and solids were relaxed in rev-vdW-DF2 too, in cells and meshes of their own, and each method has one cutoff for them and the slab. Atoms count as bonded within 1.22 times the sum of their covalent radii plus 0.1 Å, and hollows of different stacking aren't told apart. Wavenumbers are with the slab held still, so by the reduced mass the stretch of a bond to one of its atoms is too low, by up to about half where that atom is much the lighter.", "search": "The learned potential PET-MAD relaxed 112 starts, which were made by docking it at random sites. It then tried 96 changes to the lowest. Another learned potential relaxed 144 more starts. DFT relaxed 2 of the proposed structures.", "known_errors": ["Against 9 binding energies of H, O and small molecules on Ru, Rh and Ir, derived from measurements, the mean absolute error was 0.33 eV (29% of the mean size) in rev-vdW-DF2, 0.49 (43%) in r²SCAN+rVV10, 0.33 (29%) in optB88-vdW and 0.29 (25%) in RPBE. In rev-vdW-DF2, all of them were too strong. RPBE's error is mostly that of NH₃ and two alkanes, which it binds too weakly or not at all. In rev-vdW-DF2, 7 differences between them of over 0.2 eV (0.61 on average) were 25% off, and 100% had the right sign. So rev-vdW-DF2 missed our pass mark (0.2 eV and 25%, with differences under 50% off and 85% right in sign). Trends between faces are barely tested. No measured case had a halogen, a precursor or a large ligand, or was on Mo or a compound.", "A random 75 early fragments were searched again, about three times as hard and from another seed. In rev-vdW-DF2 that found a state over 0.1 eV lower (3% of a mean formation energy) in 6 of them, by at most 0.8 eV. The larger ones among them had had about 50 to 65 starts on PET-MAD, where later ones have 112."], "first_starts_that_became_something_else_on_PET-MAD": {"cyclo[CCCHCHCH]*": 7, "cyclo[CCH(CHC)CH]*": 2, "CHCCHCHC*": 2, "CCHCHCC* + H*": 1}, "formation_energy_eV": {"reaction": "5 CH4(g) → CCHCHCHC* + 8.5 H2(g)", "rev-vdW-DF2": 6.35, "r²SCAN+rVV10": 6.93, "optB88-vdW": 6.35, "RPBE": 7.79, "range": "1.44 eV, 21% of their mean size (0.58 eV without RPBE)", "signs": "agree"}, "in_rev-vdW-DF2": {"bonded": "C to 1 Al and 2 Ni; C to 2 Al and 2 Ni", "bonds_to_the_slab_Å": {"C1–Ni(s)": [1.86, 1.92], "C1–Al(s)": [2.11], "C8–Ni(s)": [1.93, 1.98], "C8–Al(s)": [2.19, 2.21]}, "own_bonds_Å": {"C1–C2": 1.39, "C2–H3": 1.1, "C2–C4": 1.41, "C4–H5": 1.09, "C4–C6": 1.4, "C6–H7": 1.1, "C6–C8": 1.42}, "bader_charge_e": -1.92, "bader_charges_e": {"C1": -0.84, "C2": -0.01, "H3": 0.04, "C4": -0.02, "H5": 0.03, "C6": -0.03, "H7": 0.04, "C8": -1.12}, "work_function_eV": {"clean": 4.89, "with_it": 4.35}, "d_band_centre_of_the_bonded_atoms_when_clean_eV": -1.53, "largest_move_of_a_slab_atom_Å": 0.29, "wavenumbers_cm-1": "85 172 195 283 309 335 426 478 521 588 711 829 853 926 981 1118 1187 1219 1324 1414 1466 3001 3011 3075", "structure_Å": "C1 0.00 0.00 1.21; C2 -0.06 -0.30 2.56; H3 0.60 0.25 3.25; C4 -0.89 -1.30 3.12; H5 -0.82 -1.46 4.20; C6 -1.75 -2.12 2.39; H7 -2.28 -2.89 2.98; C8 -1.99 -2.09 0.99; Al(s) 1.42 -1.02 0.02; Ni(s) -1.13 -0.73 -0.08; Ni(s) 0.40 1.36 -0.08; Al(s) -3.65 -1.02 0.05; Al(s) -0.42 -3.30 0.01; Ni(s) -2.96 -3.46 -0.06"}, "run_times": ["a search for a fragment's poses with the learned potential PET-MAD (72 atoms): 406 s on 16 vCPUs (AMD EPYC).", "relaxations with a learned potential, and not DFT (72 atoms): 25 s on one shared H100.", "rev-vdW-DF2 relaxation of a slab, 3 runs (64 to 72 atoms): 23 to 101 s each on 16 vCPUs (AMD EPYC).", "rev-vdW-DF2 single point on a slab, with a search for lower electronic states, 3 runs (64 to 72 atoms): 11 to 148 s each on 16 vCPUs (AMD EPYC).", "r²SCAN+rVV10 single point on a slab, with a search for lower electronic states, 2 runs (64 to 72 atoms): 71 s each on 16 vCPUs (AMD EPYC).", "optB88-vdW single point on a slab, with a search for lower electronic states, 2 runs (64 to 72 atoms): 18 to 25 s each on 16 vCPUs (AMD EPYC).", "RPBE single point on a slab, with a search for lower electronic states, 2 runs (64 to 72 atoms): 17 to 21 s each on 16 vCPUs (AMD EPYC).", "rev-vdW-DF2 force constants of an adsorbate by finite differences in the DFT code, 2 runs (72 atoms): 211 to 231 s each on 16 vCPUs (AMD EPYC)."]}